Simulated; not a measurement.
{"formula": "Bi2Si3O9", "space_group": "P6_3/m", "property": "Seebeck coefficient against doping and temperature", "of": {"carriers": "electrons"}, "method": {"name": "Boltzmann equation at a constant relaxation time, on r²SCAN's bands with spin–orbit coupling", "program": "The DFT code and BoltzTraP2 26.3.1", "known_error": "In our only tests with gaps over 1 eV in r²SCAN, on three oxides and TiCoSb, whose gaps reach 2.2 eV, it fell short of all 14 measured coefficients, typically by a third. Our checks add no k-points between the lines that a note describes, so a value can occasionally be off by several times what they show, above all where many bands cross near an edge, as in a supercell."}, "notes": ["Each mass is that of one parabolic band with as many electrons and the same conductivity or Seebeck coefficient.", "The values without an axis are for grains of all orientations side by side.", "While one sign of carrier conducts, the coefficient depends on how the relaxation time changes with energy, and not on its length. The second set of values has scattering in proportion to the density of states, which in doped crystals missed measurements by more, nearly always falling short, and sometimes had the wrong sign.", "The highest power factor is sought among the dopings of 10¹⁷ to 10²¹ per cm³ that give the coefficient the carriers' own sign, and leave the Fermi level within 0.5 eV of the gap.", "Doping only moves the Fermi level in the static crystal's bands, which is crude at 10²¹ per cm³. Phonon drag and polarons are left out, and whether the crystal can be so doped or so heated isn't calculated.", "The remaining notes are on the crystal's structure and ground state.", "With spin–orbit coupling a gap in r²SCAN is usually too narrow, so it needn't be nearer the real one than the gap without."], "values": {"net_doping_per_cm3": [1e+18, 1e+19, 1e+20, 1e+21], "seebeck_coefficient_microvolt_per_K": {"300 K": [-555, -358, -173, -56], "600 K": [-651, -454, -260, -95], "900 K": [-703, -505, -308, -123]}, "seebeck_coefficient_with_scattering_by_density_of_states_microvolt_per_K": {"300 K": [-501, -304, -120, 5], "600 K": [-586, -388, -194, -33], "900 K": [-642, -444, -247, -68]}, "seebeck_coefficient_by_axis_microvolt_per_K": {"a": {"300 K": [-548, -351, -163, 0], "600 K": [-620, -422, -226, -40], "900 K": [-668, -470, -273, -88]}, "c": {"300 K": [-558, -361, -178, -72], "600 K": [-664, -466, -274, -108], "900 K": [-714, -516, -320, -132]}}, "conductivity_over_relaxation_time_1e18_per_ohm_m_s": {"300 K": [0.02, 0.2, 1.9, 12], "600 K": [0.015, 0.15, 1.4, 10], "900 K": [0.011, 0.11, 1.0, 7.9]}, "conductivity_over_relaxation_time_by_axis_1e18_per_ohm_m_s": {"a": {"300 K": [0.01, 0.099, 0.93, 4.1], "600 K": [0.0066, 0.065, 0.61, 3.0], "900 K": [0.004, 0.04, 0.38, 2.3]}, "c": {"300 K": [0.039, 0.39, 3.8, 28], "600 K": [0.032, 0.32, 3.1, 24], "900 K": [0.024, 0.24, 2.4, 19]}}, "fermi_level_above_the_conduction_band_bottom_eV": {"300 K": [-0.1, -0.04, 0.03, 0.17], "600 K": [-0.27, -0.15, -0.03, 0.14], "900 K": [-0.47, -0.29, -0.11, 0.1]}, "conductivity_mass_in_electron_masses": {"300 K": [1.4, 1.4, 1.5, 2.3], "600 K": [1.9, 1.9, 2.0, 2.8], "900 K": [2.6, 2.6, 2.7, 3.6]}, "seebeck_mass_in_electron_masses": {"300 K": [1.6, 1.6, 1.6, 1.9], "600 K": [1.7, 1.7, 1.7, 1.7], "900 K": [1.7, 1.7, 1.7, 1.6]}, "highest_power_factor_over_relaxation_time_1e10_W_per_m_K2_s": {"300 K": 5.7, "600 K": 12, "900 K": 14}, "doping_at_that_power_factor_per_cm3": {"300 K": 2e+20, "600 K": 3e+20, "900 K": 4e+20}, "seebeck_coefficient_at_that_power_factor_microvolt_per_K": {"300 K": -144, "600 K": -166, "900 K": -186}, "gap_of_these_bands_eV": 3.99}, "structure": {"cell": {"a": 6.844, "c": 9.51}, "sites": [["Bi", "4f", "1/3", "2/3", 0.0252], ["Si", "6h", 0.2793, 0.0653, 0.25], ["O", "6h", 0.0565, 0.8102, 0.25], ["O", "12i", 0.0787, 0.6632, 0.6086]], "relaxed_in": "r²SCAN", "starting_structure": "a calculated one from the Materials Project"}, "ground_state": {"method": "r²SCAN", "program": "dft", "energy_above_hull_meV_per_atom": 3, "magnetic_order": "none"}, "notes_on_the_results": {"notes": ["The bands have a gap of 3.99 eV, against a gap of 4.30 eV without spin–orbit coupling.", "Within 0.3 eV of their bottom, the conduction bands have minima at Γ (one valley).", "The sums count the calculated bands' states within 1.2 eV of the band edges, with BoltzTraP2's limit on the Fermi function's argument (fd._FD_XMAX) set to 60. For the second set, our script finds the mean squared velocity at each energy in bins of 0.005 meV, on up to eight randomly shifted k-meshes.", "BoltzTraP2 interpolated the bands from 180 k-points that symmetry leaves distinct, and misses further points near the edges by about 1 meV. The crystal's lattice planes lie up to 9.5 Å apart, so each k-point near a band edge was put on a line of 16 across the zone, at right angles to those planes. As a check, the sums were repeated with lines of half as many, and with a Fourier series that is smoother from one line to the next, each time with other random shifts. That changes the given tables of Seebeck coefficients and conductivities by 3% or less, with a coefficient's size taken as at least 86 μV/K and at most 500.", "The remaining notes are on the crystal's structure and ground state.", "Without spin–orbit coupling, a wide gap in r²SCAN of an oxide of Bi is typically within about 10% of the measured edge of absorption."]}, "run_times": {"this_property": ["r²SCAN+SOC single point with band energies, 3 runs (28 atoms, 48 k-points): from 24 s (bands at 24 k-points) to 2.3 min (bands at 122 k-points) on 16 vCPUs, summing to 3.6 min.", "BoltzTraP2, band interpolation and Boltzmann transport, 3 runs (28 atoms, 12 bands): from 16 s (100 irreducible k-points) to 19 s (180 irreducible k-points) on 4 vCPUs (AMD EPYC), summing to 52 s.", "BoltzTraP2, band interpolation and search for valleys (28 atoms, 12 bands, 64 irreducible k-points): 3 s on 4 vCPUs (AMD EPYC).", "Together these used 62 vCPU-minutes."]}}